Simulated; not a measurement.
{"material": "amorphous In₀.₈Mg₀.₂O₁.₄ on monolayer WSe₂", "family": "amorphous insulators on monolayer channels", "design": {"channel": "WSe2", "host": "In", "guest": "Mg", "share": 0.2, "nitrogen": 0}, "what": "one periodic stack of amorphous In₀.₈Mg₀.₂O₁.₄ and monolayer WSe₂, with two interfaces", "formula": "In48Mg12W12H8O88Se24", "method": "A stack is periodic, with one perfect trigonal prismatic sheet of 12 formula units between the two faces of a film of the insulator. The film was melted and quenched alone by the learned potential PET-MAD, with every mass set to 25 u, and four hydrogens on each face, which extra anions balance (two H₂O in an oxide). Restraints kept it within 21 Å, the anions apart, and each hydrogen on an anion near its face. That potential, with D3's dispersion, laid the sheet on the film and set the stack's height. Then r²SCAN+rVV10 relaxed its atoms for up to about eight steps at Γ, and r²SCAN at one other k-point lined up the sheet and the film's middle by the potentials at their atoms. The insulator's edges are medians over 6 cells of the glass alone, which PET-MAD quenched and r²SCAN relaxed. They are from PBE0 with 1/ε∞ of exact exchange, in one snapshot of PET-MAD's zero-point and 300 K vibrations. The sheet is cut from the 2H crystal, as r²SCAN+rVV10 relaxes that. Its edges are the free sheet's in HSE06, each moved as spin–orbit coupling moves r²SCAN's. The code is our DFT code, but for the crystal, the spin–orbit shifts and the glass's ε∞, which are VASP's.", "check_against_measurements": {"summary": "This method failed its check, against 20 barriers for holes by photoemission on MoS₂ and WS₂ of one or more layers. A change of insulator was 1.31 eV off (root mean square), where 0.5 was allowed and predicting no change gives 1.28. The values were 1.0 eV off, and the worst, one each of TiO₂ and ZnO, 2.5 eV. Three changes of channel on silica were 0.95 eV off, against 0.57. Six conduction edges by internal photoemission were from 0.4 eV too low to 1.4 eV too high. These figures are from before hydrogen was tethered to the anions in the melt. The channel's gap, which the barrier for electrons subtracts, is unchecked, as are the density, the permittivity and the bonds.", "properties": {}}, "caveats": ["The barriers rest on the dipoles of the film's faces, which the potential and the assumed amount of hydrogen set, and the standard errors leave that out. The potential feels no long-range field, and nothing keeps a film unpolarised. So a stack's barriers are for the film's middle, between faces whose own can differ by 2 eV. An insulator that is grown on a sheet may meet it quite differently, and its screening of the sheet's gap isn't included.", "A stack has a gap if r²SCAN gives it over 0.3 eV at its one k-point. The others are averaged in, and the mean is unsound if they are the majority.", "By our own rule, a cell is partly crystallised if its cations' strongest Bragg peak is over half a perfect crystal's. Glassy ones have 0.15 to 0.4 of it, and some lie between.", "The hybrid's gaps of these glasses can miss those of real films by about 2 eV either way. Silica's is 9.9 eV against a measured 8.9 (Afanas'ev and Stesmans, 2000).", "The quick quench leaves defects in some films, such as molecules of water, or silicon with under four anions."], "this_stack": {"electron_barrier_ev": -1.269, "hole_barrier_ev": 2.337, "r2scan_gap_at_one_k_point_ev": 1.237}, "mean_of_all_stacks": {"electron_barrier_ev": -1.091, "hole_barrier_ev": 2.159, "percent_with_a_gap": 100.0}, "partly_crystallised": false, "strongest_bragg_peak_of_the_cations": 0.333, "closest_pair_across_without_hydrogen": {"atoms": "Se–O", "angstrom": 2.77}, "hydrogens_on_no_anion": 0, "oxygens_with_two_or_more_hydrogens": 0, "quench_ps": 15.0, "structure_from_learned_potential": {"lattice_angstrom": [[11.424, 0.0, 0.0], [-5.712, 9.894, 0.0], [0.0, 0.0, 26.614]], "sites_fractional": [["W", 0.175, 0.6825, 0.0668], ["Se", 0.844, 0.3521, 0.0027], ["Se", 0.8431, 0.3494, 0.1283], ["W", 0.343, 0.0174, 0.0658], ["Se", 0.0093, 0.6832, 0.0043], ["Se", 0.0086, 0.6848, 0.1287], ["W", 0.1767, 0.1844, 0.065], ["Se", 0.8439, 0.8504, 0.0026], ["Se", 0.8459, 0.8569, 0.1255], ["W", 0.3435, 0.5162, 0.0663], ["Se", 0.0121, 0.1867, 0.0017], ["Se", 0.0099, 0.1844, 0.1272], ["W", 0.5107, 0.8514, 0.0658], ["Se", 0.1783, 0.518, 0.0041], ["Se", 0.176, 0.5157, 0.1288], ["W", 0.5095, 0.3502, 0.0655], ["Se", 0.1776, 0.0172, 0.0026], ["Se", 0.1766, 0.0185, 0.1279], ["W", 0.6776, 0.684, 0.0655], ["Se", 0.3441, 0.3515, 0.0029], ["Se", 0.3426, 0.3489, 0.1283], ["W", 0.8448, 0.0211, 0.0638], ["Se", 0.5106, 0.683, 0.0043], ["Se", 0.5114, 0.6852, 0.1281], ["W", 0.6773, 0.1845, 0.0651], ["Se", 0.3405, 0.8475, 0.0046], ["Se", 0.3438, 0.8511, 0.1284], ["W", 0.8426, 0.5165, 0.0662], ["Se", 0.5095, 0.1839, 0.0031], ["Se", 0.5104, 0.1837, 0.1279], ["W", 0.0112, 0.8519, 0.0653], ["Se", 0.6771, 0.5171, 0.0031], ["Se", 0.6752, 0.5162, 0.1279], ["W", 0.0099, 0.3509, 0.0653], ["Se", 0.6754, 0.0171, 0.0021], ["Se", 0.6788, 0.0188, 0.1275], ["O", 0.7101, 0.8987, 0.283], ["O", 0.8063, 0.4423, 0.3607], ["O", 0.9809, 0.5674, 0.499], ["In", 0.8658, 0.4311, 0.4338], ["O", 0.8659, 0.974, 0.8825], ["In", 0.1844, 0.466, 0.6511], ["O", 0.0806, 0.5792, 0.6145], ["O", 0.9939, 0.4909, 0.8121], ["O", 0.5273, 0.4133, 0.7428], ["In", 0.4783, 0.5464, 0.7031], ["O", 0.4405, 0.767, 0.3532], ["O", 0.3286, 0.9041, 0.5239], ["O", 0.2164, 0.512, 0.2999], ["O", 0.3823, 0.5328, 0.7815], ["O", 0.7603, 0.6548, 0.3254], ["In", 0.3497, 0.4275, 0.3152], ["In", 0.5863, 0.1196, 0.6105], ["O", 0.7589, 0.723, 0.2158], ["In", 0.1673, 0.4945, 0.7884], ["O", 0.3951, 0.6213, 0.6454], ["O", 0.7656, 0.4581, 0.8417], ["O", 0.2258, 0.1409, 0.6472], ["O", 0.7708, 0.3165, 0.6335], ["O", 0.9879, 0.1815, 0.345], ["O", 0.5138, 0.5793, 0.2783], ["O", 0.5422, 0.4602, 0.6384], ["O", 0.6406, 0.9089, 0.8219], ["In", 0.4839, 0.7044, 0.8279], ["O", 0.36, 0.0675, 0.3225], ["Mg", 0.8471, 0.2788, 0.6999], ["O", 0.6242, 0.3517, 0.2577], ["In", 0.8955, 0.6956, 0.4994], ["O", 0.2198, 0.1366, 0.5496], ["O", 0.9544, 0.0602, 0.5707], ["In", 0.237, 0.6064, 0.3719], ["O", 0.6306, 0.7549, 0.5818], ["O", 0.2088, 0.3805, 0.4801], ["In", 0.2635, 0.7911, 0.5885], ["O", 0.284, 0.4419, 0.387], ["O", 0.1212, 0.2914, 0.8], ["O", 0.8125, 0.8211, 0.4826], ["O", 0.404, 0.9812, 0.7401], ["O", 0.9369, 0.9509, 0.7866], ["In", 0.9787, 0.7282, 0.3302], ["In", 0.5667, 0.8278, 0.6501], ["In", 0.3092, 0.3122, 0.7763], ["In", 0.6242, 0.0135, 0.754], ["In", 0.8568, 0.8198, 0.7193], ["O", 0.7141, 0.2498, 0.4684], ["In", 0.1413, 0.523, 0.4919], ["O", 0.7523, 0.6628, 0.773], ["Mg", 0.2878, 0.8066, 0.8723], ["O", 0.0471, 0.4392, 0.4169], ["Mg", 0.4447, 0.2355, 0.2879], ["In", 0.8969, 0.4462, 0.5752], ["O", 0.6078, 0.954, 0.4725], ["O", 0.4435, 0.9072, 0.6275], ["In", 0.6596, 0.4995, 0.3795], ["O", 0.6727, 0.7292, 0.6791], ["O", 0.9622, 0.7396, 0.8424], ["In", 0.9689, 0.9519, 0.4271], ["O", 0.3741, 0.0123, 0.4252], ["In", 0.1022, 0.1043, 0.3076], ["In", 0.0344, 0.6725, 0.673], ["In", 0.4113, 0.4628, 0.4532], ["In", 0.6034, 0.3681, 0.5072], ["O", 0.1532, 0.1114, 0.3914], ["In", 0.1746, 0.8245, 0.4297], ["O", 0.9087, 0.5725, 0.2678], ["O", 0.9087, 0.7943, 0.575], ["O", 0.513, 0.8069, 0.7295], ["O", 0.8161, 0.2043, 0.2694], ["O", 0.2557, 0.6988, 0.4445], ["In", 0.4009, 0.104, 0.8091], ["O", 0.238, 0.1019, 0.7558], ["In", 0.3841, 0.2889, 0.5982], ["In", 0.0914, 0.2725, 0.4101], ["In", 0.3202, 0.7749, 0.7364], ["O", 0.3938, 0.712, 0.8959], ["In", 0.8915, 0.5889, 0.7766], ["O", 0.6911, 0.0506, 0.6748], ["O", 0.9712, 0.3335, 0.5352], ["O", 0.7351, 0.5121, 0.4533], ["O", 0.8427, 0.2114, 0.8658], ["In", 0.3109, 0.0489, 0.6895], ["O", 0.1781, 0.7564, 0.352], ["O", 0.7626, 0.5182, 0.5562], ["O", 0.4224, 0.2898, 0.8344], ["O", 0.4763, 0.3466, 0.3512], ["Mg", 0.7981, 0.3104, 0.8093], ["In", 0.6759, 0.5488, 0.2588], ["O", 0.5993, 0.1417, 0.8104], ["O", 0.2817, 0.2506, 0.2766], ["O", 0.1575, 0.5902, 0.7127], ["O", 0.1035, 0.9158, 0.4812], ["O", 0.2646, 0.3729, 0.7037], ["In", 0.108, 0.2398, 0.5364], ["O", 0.0325, 0.7772, 0.738], ["O", 0.7206, 0.0675, 0.5729], ["In", 0.7946, 0.3549, 0.2912], ["Mg", 0.1142, 0.1829, 0.6927], ["O", 0.7956, 0.3962, 0.7378], ["O", 0.2882, 0.6506, 0.5463], ["In", 0.3202, 0.0743, 0.5003], ["O", 0.8295, 0.6041, 0.6693], ["Mg", 0.9557, 0.5777, 0.8721], ["Mg", 0.8025, 0.8828, 0.549], ["O", 0.7781, 0.9066, 0.3858], ["O", 0.9614, 0.1281, 0.4672], ["O", 0.4717, 0.6612, 0.4856], ["In", 0.7992, 0.1402, 0.5019], ["O", 0.2477, 0.9385, 0.8406], ["O", 0.8283, 0.173, 0.762], ["Mg", 0.4102, 0.8019, 0.4928], ["In", 0.6543, 0.0532, 0.8733], ["O", 0.5664, 0.6124, 0.4003], ["In", 0.8101, 0.7918, 0.8407], ["In", 0.6539, 0.3904, 0.6854], ["Mg", 0.3552, 0.1654, 0.3881], ["Mg", 0.8633, 0.8948, 0.2541], ["In", 0.4136, 0.9328, 0.3431], ["In", 0.613, 0.7416, 0.3317], ["O", 0.2463, 0.3849, 0.5905], ["O", 0.9819, 0.0859, 0.2405], ["In", 0.9308, 0.1248, 0.8174], ["O", 0.2946, 0.7063, 0.8094], ["Mg", 0.5757, 0.0818, 0.4319], ["In", 0.6417, 0.7974, 0.4438], ["In", 0.781, 0.0683, 0.3292], ["In", 0.6008, 0.4749, 0.8194], ["O", 0.9555, 0.9921, 0.6712], ["In", 0.4276, 0.585, 0.5644], ["O", 0.6189, 0.0754, 0.3626], ["O", 0.4749, 0.4437, 0.5336], ["O", 0.6143, 0.6412, 0.8601], ["In", 0.7224, 0.6379, 0.6115], ["O", 0.4275, 0.2722, 0.455], ["O", 0.1254, 0.6606, 0.9073], ["O", 0.496, 0.1962, 0.6604], ["O", 0.9679, 0.7588, 0.4081], ["In", 0.0748, 0.9774, 0.6028], ["O", 0.4973, 0.1996, 0.5551], ["O", 0.1704, 0.8686, 0.6392], ["In", 0.8621, 0.0961, 0.6314], ["Mg", 0.0947, 0.9066, 0.7992], ["O", 0.0037, 0.274, 0.6677], ["O", 0.4655, 0.9791, 0.9048], ["O", 0.0089, 0.8982, 0.2937], ["H", 0.6788, 0.7262, 0.2065], ["H", 0.256, 0.5801, 0.2741], ["H", 0.9457, 0.1468, 0.2428], ["H", 0.9655, 0.5959, 0.2384], ["H", 0.1611, 0.6057, 0.9196], ["H", 0.4503, 0.7253, 0.9245], ["H", 0.9279, 0.9965, 0.9103], ["H", 0.4532, 0.0522, 0.9165]]}, "structure_after_r2scan": {"lattice_angstrom": [[11.424, 0.0, 0.0], [-5.712, 9.894, 0.0], [0.0, 0.0, 26.614]], "sites_fractional": [["W", 0.1704, 0.7056, 0.0708], ["Se", 0.8392, 0.3741, 0.0065], ["Se", 0.8375, 0.3718, 0.1325], ["W", 0.3376, 0.0388, 0.0697], ["Se", 0.005, 0.7066, 0.0076], ["Se", 0.0031, 0.7064, 0.1332], ["W", 0.1712, 0.2067, 0.0697], ["Se", 0.8392, 0.8732, 0.0067], ["Se", 0.8404, 0.8794, 0.1303], ["W", 0.339, 0.5389, 0.0708], ["Se", 0.0068, 0.2087, 0.0058], ["Se", 0.0045, 0.2068, 0.1323], ["W", 0.5051, 0.8736, 0.07], ["Se", 0.1734, 0.5402, 0.0085], ["Se", 0.1709, 0.5383, 0.1334], ["W", 0.5031, 0.3709, 0.069], ["Se", 0.1716, 0.0399, 0.0068], ["Se", 0.172, 0.0406, 0.1328], ["W", 0.673, 0.7066, 0.0698], ["Se", 0.3374, 0.3736, 0.0068], ["Se", 0.3381, 0.3713, 0.133], ["W", 0.8394, 0.0432, 0.0682], ["Se", 0.5056, 0.7058, 0.0084], ["Se", 0.5068, 0.7075, 0.133], ["W", 0.6714, 0.2063, 0.069], ["Se", 0.3354, 0.8697, 0.0079], ["Se", 0.3385, 0.8734, 0.1331], ["W", 0.838, 0.5391, 0.0699], ["Se", 0.5036, 0.2048, 0.0064], ["Se", 0.5048, 0.2055, 0.1321], ["W", 0.0059, 0.874, 0.0698], ["Se", 0.6716, 0.5393, 0.0067], ["Se", 0.6686, 0.5358, 0.1313], ["W", 0.0048, 0.3726, 0.0697], ["Se", 0.6704, 0.0392, 0.006], ["Se", 0.6731, 0.0413, 0.1321], ["O", 0.7143, 0.8949, 0.2818], ["O", 0.812, 0.4403, 0.3597], ["O", 0.9841, 0.5639, 0.4978], ["In", 0.8688, 0.4279, 0.433], ["O", 0.8729, 0.9707, 0.8809], ["In", 0.1855, 0.4584, 0.6503], ["O", 0.081, 0.5725, 0.6135], ["O", 0.9932, 0.4865, 0.8123], ["O", 0.5281, 0.4067, 0.7419], ["In", 0.4788, 0.5391, 0.7021], ["O", 0.4436, 0.7625, 0.3524], ["O", 0.327, 0.8975, 0.5221], ["O", 0.2175, 0.5065, 0.2992], ["O", 0.3813, 0.5273, 0.7809], ["O", 0.7615, 0.6486, 0.3246], ["In", 0.3526, 0.4235, 0.3137], ["In", 0.5869, 0.1134, 0.6098], ["O", 0.7665, 0.7216, 0.2162], ["In", 0.1659, 0.4898, 0.7887], ["O", 0.3952, 0.614, 0.6442], ["O", 0.7639, 0.4528, 0.8413], ["O", 0.2269, 0.1345, 0.645], ["O", 0.773, 0.3106, 0.633], ["O", 0.9902, 0.175, 0.3442], ["O", 0.5166, 0.5749, 0.2771], ["O", 0.5424, 0.4532, 0.637], ["O", 0.6425, 0.9053, 0.821], ["In", 0.4834, 0.7007, 0.8271], ["O", 0.3619, 0.0618, 0.3215], ["Mg", 0.853, 0.2788, 0.6995], ["O", 0.6286, 0.3481, 0.2574], ["In", 0.8946, 0.6883, 0.4969], ["O", 0.2197, 0.1308, 0.5478], ["O", 0.9541, 0.0538, 0.5693], ["In", 0.2399, 0.6017, 0.3709], ["O", 0.6316, 0.7491, 0.5808], ["O", 0.2116, 0.3751, 0.4789], ["In", 0.2628, 0.7847, 0.587], ["O", 0.2863, 0.4369, 0.3858], ["O", 0.12, 0.2869, 0.8], ["O", 0.813, 0.8151, 0.4811], ["O", 0.4019, 0.9751, 0.739], ["O", 0.9345, 0.9457, 0.7839], ["In", 0.9778, 0.7185, 0.3306], ["In", 0.5651, 0.8203, 0.6497], ["In", 0.3077, 0.3078, 0.7759], ["In", 0.6251, 0.0078, 0.7526], ["In", 0.8564, 0.8131, 0.7176], ["O", 0.7168, 0.2461, 0.4679], ["In", 0.1435, 0.5173, 0.4909], ["O", 0.7513, 0.6569, 0.7715], ["Mg", 0.2861, 0.8042, 0.8732], ["O", 0.0489, 0.4337, 0.416], ["Mg", 0.4488, 0.2303, 0.287], ["In", 0.8979, 0.4395, 0.5742], ["O", 0.611, 0.9497, 0.4714], ["O", 0.4439, 0.9006, 0.6251], ["In", 0.6612, 0.4935, 0.3782], ["O", 0.6711, 0.7218, 0.6783], ["O", 0.9607, 0.7357, 0.8411], ["In", 0.9702, 0.9464, 0.4257], ["O", 0.3772, 0.0055, 0.4237], ["In", 0.1076, 0.0988, 0.3076], ["In", 0.0345, 0.6654, 0.6718], ["In", 0.4137, 0.4576, 0.4518], ["In", 0.6046, 0.3608, 0.5062], ["O", 0.1561, 0.1062, 0.3911], ["In", 0.1758, 0.8177, 0.4295], ["O", 0.9137, 0.5685, 0.267], ["O", 0.9097, 0.7868, 0.5731], ["O", 0.5103, 0.8, 0.7294], ["O", 0.8204, 0.2011, 0.2682], ["O", 0.2582, 0.6928, 0.4436], ["In", 0.4003, 0.0988, 0.8071], ["O", 0.2348, 0.0979, 0.7532], ["In", 0.3833, 0.2839, 0.5965], ["In", 0.0936, 0.2678, 0.4088], ["In", 0.3177, 0.7693, 0.7371], ["O", 0.4, 0.7178, 0.8953], ["In", 0.8914, 0.5847, 0.7765], ["O", 0.6902, 0.0378, 0.6734], ["O", 0.9733, 0.3286, 0.5339], ["O", 0.735, 0.5056, 0.4524], ["O", 0.8399, 0.2042, 0.8647], ["In", 0.3111, 0.0432, 0.6878], ["O", 0.1795, 0.751, 0.3518], ["O", 0.7632, 0.51, 0.5551], ["O", 0.421, 0.2832, 0.833], ["O", 0.4781, 0.3408, 0.3504], ["Mg", 0.798, 0.3062, 0.8088], ["In", 0.6788, 0.5449, 0.257], ["O", 0.5986, 0.1364, 0.8081], ["O", 0.2853, 0.2459, 0.2759], ["O", 0.1572, 0.5838, 0.7121], ["O", 0.1064, 0.9137, 0.4793], ["O", 0.2662, 0.3657, 0.7024], ["In", 0.1079, 0.2332, 0.5345], ["O", 0.0317, 0.7707, 0.7363], ["O", 0.7229, 0.0665, 0.5719], ["In", 0.8001, 0.3528, 0.2899], ["Mg", 0.1165, 0.1729, 0.6927], ["O", 0.7988, 0.3944, 0.7367], ["O", 0.2896, 0.645, 0.5455], ["In", 0.321, 0.0692, 0.4987], ["O", 0.8297, 0.598, 0.6675], ["Mg", 0.954, 0.5743, 0.8724], ["Mg", 0.8034, 0.8755, 0.5478], ["O", 0.7806, 0.9016, 0.3848], ["O", 0.9636, 0.1231, 0.4661], ["O", 0.4732, 0.656, 0.4847], ["In", 0.801, 0.1345, 0.5009], ["O", 0.247, 0.9326, 0.838], ["O", 0.8284, 0.1688, 0.7605], ["Mg", 0.4125, 0.7973, 0.4918], ["In", 0.6498, 0.049, 0.872], ["O", 0.5676, 0.6064, 0.3991], ["In", 0.8083, 0.788, 0.8389], ["In", 0.6549, 0.385, 0.6844], ["Mg", 0.3574, 0.1596, 0.3871], ["Mg", 0.8698, 0.8925, 0.2538], ["In", 0.4148, 0.9271, 0.343], ["In", 0.6165, 0.7373, 0.3302], ["O", 0.2463, 0.3781, 0.5889], ["O", 0.99, 0.0828, 0.2403], ["In", 0.9291, 0.119, 0.8166], ["O", 0.2925, 0.7006, 0.8099], ["Mg", 0.5795, 0.0777, 0.4307], ["In", 0.6423, 0.7911, 0.4421], ["In", 0.7836, 0.0643, 0.3275], ["In", 0.5995, 0.4697, 0.8186], ["O", 0.9559, 0.984, 0.669], ["In", 0.4286, 0.5791, 0.5633], ["O", 0.6214, 0.0709, 0.3613], ["O", 0.4773, 0.4387, 0.5322], ["O", 0.6129, 0.6365, 0.8586], ["In", 0.7223, 0.6309, 0.6099], ["O", 0.4295, 0.2655, 0.4541], ["O", 0.1226, 0.6587, 0.9084], ["O", 0.4997, 0.1888, 0.6611], ["O", 0.9664, 0.7476, 0.4089], ["In", 0.0753, 0.971, 0.6008], ["O", 0.497, 0.1932, 0.5547], ["O", 0.1704, 0.8619, 0.6379], ["In", 0.8637, 0.0914, 0.6304], ["Mg", 0.0931, 0.9022, 0.7974], ["O", 0.0056, 0.2676, 0.6671], ["O", 0.4647, 0.9821, 0.9049], ["O", 0.0105, 0.8919, 0.2957], ["H", 0.6873, 0.728, 0.2075], ["H", 0.2519, 0.5716, 0.2722], ["H", 0.9549, 0.1447, 0.2423], ["H", 0.9729, 0.5942, 0.2382], ["H", 0.1578, 0.6027, 0.9204], ["H", 0.4542, 0.7292, 0.9245], ["H", 0.9364, 0.9906, 0.908], ["H", 0.4539, 0.057, 0.9157]]}, "definitions": "The barrier for holes is the channel's valence edge less the insulator's, and that for electrons is the insulator's conduction edge less the channel's. By our own rule, the glass's valence edge passes over one filled level for every 20 anions, which in oxides usually puts it 0.2 to 0.7 eV under the highest, and with nitrogen can put it further. Its conduction edge passes over up to as many empty levels that are spread over fewer than ten atoms.", "run_times": ["r²SCAN and HSE06 on the channel in our DFT code, 2 runs (3 to 12 atoms): 24 to 45 s each on 16 vCPUs (AMD EPYC, Intel Xeon).", "melt, quench and vibrations of the glass with PET-MAD, 6 runs (120 atoms): 2,416 to 3,695 s each on 4 vCPUs (AMD EPYC).", "r²SCAN relaxation of the glass in our DFT code, 6 runs (120 atoms): 203 to 522 s each on 16 vCPUs (AMD EPYC).", "levels of the glass in our DFT code, once with HSE06 and twice with dielectric-dependent PBE0, 6 runs (120 atoms): 329 to 524 s each on 16 vCPUs (AMD EPYC).", "melt and quench of the film with PET-MAD, 16 runs (156 atoms): 2,394 to 3,899 s each on 4 vCPUs (AMD EPYC).", "relaxation of the sheet on the film with PET-MAD and D3, 16 runs (192 atoms): 492 to 819 s each on 4 vCPUs (AMD EPYC).", "r²SCAN+rVV10 relaxation of the stack in our DFT code, 16 runs (192 atoms): 117 to 301 s each on 16 vCPUs (AMD EPYC, Intel Xeon)."]}